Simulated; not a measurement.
{"material": "amorphous SiO₂/largely crystalline HfO₂ with an oxide layer of 50% Tc and 50% Y, at 3.6×10¹⁴ cations/cm²", "family": "thinner and thicker dipole layers between amorphous silica and largely crystalline hafnia", "design": {"dopant": "Tc", "codopant": "Y", "share": 50, "cations": 4}, "added_cations_1e14_per_cm2": {"Tc": 1.81, "Y": 1.81}, "method": "Learned potentials made this structure. NEP89 quenched the two films, and PET-MAD relaxed them, and then, with every mass set to 25 u, melted the middle of the stack at 5000 K, held it at 3200 K for 4.5 ps, cooled it to 1400 K in 9 ps and then to 100 K, and relaxed it. r²SCAN at 500 eV (PAW, Γ point, dipole correction) then relaxed it for up to 12 steps, towards 0.12 eV/Å. Atoms tagged 0 stayed where the potentials put them, and those tagged 2 moved as one body. The undoped stacks' and crystalline oxides' values were calculated beforehand in the DFT code, with the same PAW files. A threshold shift is the vacuum step of a blank, which is the same stack with a layer of HfO₂, less this stack's. In trials with Tc alone, at eight cations a cell, no chain of bonds joined the silica to the hafnia in 8 of 11 cells. The shift of such a cell is that of two separate faces with the oxide between them, and not of a bonded gate stack. The blank's layer has as many cations as this one. What HSE06 adds to the blank is taken from a blank with eight. No cell was tested for whether bonds still join the silica to the hafnia.", "check_against_measurements": "At this dose the method failed its check. With La, Al and Y, mean shifts from the blank were 0.165 V off, where predicting no shift gives 0.166, though the three came out in the measured order. From the stack with no layer, which wasn't the check's zero, they were 0.05 V off. The measured values were interpolated or scaled from other doses, and the other elements and quantities are unchecked at this one. No measured shift was compared for Tc. Measured with Y alone, in other stacks: −0.14 V for 0.1 nm of its oxide, and −0.22 V for 0.7 nm (Zheng et al., IEEE Transactions on Electron Devices, 2022).", "limits": "There is no silicon channel, gate metal or fixed charge, and the layer was put at the interface by hand. The potentials have no explicit long-range electrostatics. PET-MAD's energies favour large dipoles more than r²SCAN's do, so it probably exaggerates differences between layers. The slab's free faces can set its gap. The melt's height is fixed by an assumed volume for each oxide, which the added thickness mostly repeats.", "note": "This is one small glass. Its step scatters from glass to glass by 0.6 to 1.2 V, depending on the layer, so only the mean of many is a prediction. A state's shares are as the DFT code divides it among the atoms, and another division would give other shares.", "zero_of_the_shifts": "The blank only adds HfO₂ to HfO₂, which should shift nothing, yet its vacuum step lies 0.21 ± 0.05 V from that of the stack with no layer, for an unknown cause. So the zero of these shifts is unsure by about that much, and those from the blank were mostly more negative than the measured ones.", "threshold_shift_of_all_cells_V": {"mean": -0.266, "standard_error": 0.083, "cells": 114, "mean_from_the_stack_with_no_layer": -0.044}, "r2SCAN": {"vacuum_step_hafnia_less_silica_eV": -1.256, "slab_gap_eV": 0.61, "highest_filled_state_shares": {"Si": 0.0, "O": 0.95, "Hf": 0.05, "Y": 0.0, "Tc": 0.0}, "lowest_empty_state_shares": {"Si": 0.02, "O": 0.46, "Hf": 0.01, "Y": 0.0, "Tc": 0.51}, "threshold_shift_V": -0.913, "largest_force_left_eV_per_angstrom": 0.914, "dopants": {"Tc": {"effective_coordination_number": 3.97, "oxygen_bond_angstrom": 1.766, "share_of_its_oxygens_on_Si": 0.33, "share_of_its_oxygens_on_Hf": 0.33}, "Y": {"effective_coordination_number": 4.47, "oxygen_bond_angstrom": 2.245, "share_of_its_oxygens_on_Si": 0.56, "share_of_its_oxygens_on_Hf": 0.67}}, "Si_O_Si_bridges": 41, "oxygens_on_one_Si": 14, "O_O_bonds": 0}, "structure_from_the_learned_potentials": {"cell_angstrom": [10.5, 10.5, 29.0], "elements": "Si Si O O Si O Si O Si Si O O O O O O Si O O Si O O Si O O O O O Si O O O O Si O O Si Si O O Si O Si Si O O Si Si O O O O O O Si O O O O O O O Si O O Si O Si Si O O Si O O O O O O Hf O Hf O O O Hf O O O O O O O Hf O O Hf O O O Hf O Hf Hf Hf Hf O Hf O Hf Hf O Hf O O O O O Hf O O Hf Hf O O Hf Hf O O O O O O O O O Hf Hf O O O Hf O Hf Hf Y O O O O O Tc O Tc O O O Y O", "tags": "01010000111000011101111001001111111001100001110001010110001110011110111022211112211121111122122211112122122121122121211221212111121112221121111211111111111111", "positions_angstrom": [[4.026, 0.804, 6.144], [9.313, 3.765, 10.828], [7.85, 9.579, 5.297], [6.051, 8.198, 11.334], [6.425, 9.243, 6.055], [7.815, 1.216, 8.511], [9.622, 6.257, 5.973], [5.628, 2.714, 8.791], [4.728, 8.439, 10.351], [2.921, 2.627, 10.645], [4.8, 4.164, 17.334], [0.784, 2.546, 5.452], [5.471, 4.987, 5.504], [0.204, 5.222, 5.272], [9.85, 6.064, 7.591], [5.206, 7.672, 8.993], [6.978, 2.14, 9.566], [1.872, 9.537, 9.134], [6.724, 6.075, 7.565], [6.318, 6.49, 9.031], [10.357, 4.417, 9.742], [3.509, 3.968, 10.051], [5.52, 3.127, 16.291], [9.876, 7.841, 5.626], [8.093, 5.905, 5.463], [4.634, 10.052, 10.314], [2.8, 4.302, 5.392], [1.184, 4.244, 7.465], [7.619, 8.158, 10.81], [6.507, 1.308, 10.87], [1.376, 6.61, 9.062], [2.14, 1.8, 9.496], [1.812, 3.082, 11.765], [4.771, 4.078, 9.054], [5.685, 5.193, 9.744], [3.598, 0.368, 7.677], [8.024, 10.09, 8.421], [1.758, 8.046, 9.889], [8.856, 5.567, 14.656], [4.524, 2.376, 5.987], [1.084, 0.961, 5.756], [5.212, 10.276, 5.671], [9.383, 9.387, 5.867], [9.882, 5.159, 13.486], [2.656, 8.38, 17.832], [4.01, 1.795, 11.416], [1.238, 4.073, 5.853], [2.177, 0.593, 8.466], [4.113, 4.438, 7.644], [1.249, 0.378, 11.707], [6.049, 7.687, 5.656], [3.234, 7.845, 10.621], [2.629, 0.649, 5.275], [8.067, 9.468, 9.919], [2.512, 9.162, 16.385], [6.734, 9.429, 7.657], [9.28, 9.691, 7.472], [1.032, 0.646, 7.343], [7.968, 3.344, 10.032], [10.32, 9.145, 13.465], [0.622, 8.181, 11.039], [10.432, 10.447, 5.174], [4.257, 4.004, 6.087], [0.933, 8.765, 16.178], [7.675, 6.893, 9.793], [10.248, 7.956, 12.395], [9.091, 4.715, 12.099], [0.467, 5.274, 8.485], [5.134, 0.624, 11.449], [8.648, 7.906, 11.995], [0.178, 6.511, 13.037], [6.55, 6.152, 5.97], [5.406, 9.852, 23.014], [7.871, 8.433, 21.671], [2.856, 9.976, 23.127], [8.956, 2.194, 19.078], [9.635, 3.644, 16.828], [0.031, 1.189, 21.074], [2.704, 4.636, 18.16], [10.379, 10.003, 23.17], [9.707, 1.429, 22.817], [1.389, 10.402, 19.436], [0.211, 8.292, 21.222], [5.187, 0.076, 12.925], [9.474, 4.766, 22.684], [1.577, 6.39, 19.422], [6.36, 6.146, 16.718], [7.225, 0.346, 15.236], [4.718, 2.501, 15.079], [10.449, 4.783, 20.953], [2.967, 6.633, 23.055], [7.895, 4.581, 21.5], [2.421, 1.235, 18.204], [0.471, 3.092, 22.964], [8.34, 6.459, 23.145], [6.627, 10.037, 21.444], [4.053, 10.422, 18.912], [9.819, 2.34, 11.574], [5.277, 5.278, 20.987], [4.321, 8.343, 18.994], [5.435, 1.377, 21.208], [7.825, 8.52, 18.335], [4.11, 8.315, 22.565], [1.8, 3.088, 21.438], [5.426, 1.521, 19.162], [2.623, 8.342, 21.151], [1.512, 10.039, 21.521], [9.638, 1.339, 15.247], [4.162, 1.129, 22.818], [9.952, 0.438, 18.948], [3.688, 2.548, 19.032], [9.532, 8.108, 22.722], [0.28, 6.518, 23.026], [5.954, 1.726, 17.189], [2.701, 4.88, 21.21], [3.802, 8.702, 15.466], [5.688, 1.819, 23.826], [9.674, 4.037, 19.044], [7.782, 4.606, 18.372], [8.558, 3.038, 23.526], [6.836, 6.407, 21.628], [5.918, 5.039, 18.958], [7.946, 0.949, 22.096], [9.767, 5.922, 17.998], [4.23, 5.016, 22.719], [8.346, 5.466, 16.551], [8.444, 7.744, 16.587], [5.189, 8.457, 20.856], [4.18, 6.252, 18.697], [3.386, 3.093, 22.888], [2.856, 0.254, 16.448], [6.988, 6.925, 19.523], [1.715, 5.76, 16.935], [5.459, 6.845, 23.002], [2.64, 1.224, 21.296], [1.594, 6.543, 21.457], [8.045, 1.688, 16.422], [8.536, 10.458, 17.461], [5.918, 4.372, 23.506], [6.818, 10.158, 19.44], [0.572, 2.743, 15.78], [9.717, 8.741, 18.855], [0.744, 7.266, 17.884], [6.748, 2.886, 22.586], [5.038, 0.361, 14.998], [0.274, 3.904, 14.053], [7.074, 3.574, 15.944], [6.179, 3.236, 19.756], [0.472, 1.245, 17.471], [1.261, 3.406, 19.293], [5.232, 7.268, 15.858], [4.104, 6.125, 15.404], [0.814, 1.761, 12.513], [5.587, 8.446, 17.413], [6.106, 7.76, 14.526], [1.443, 1.565, 14.109], [9.366, 9.524, 15.321], [2.232, 3.032, 16.86]]}, "structure_after_r2SCAN": {"cell_angstrom": [10.5, 10.5, 29.0], "elements": "Si Si O O Si O Si O Si Si O O O O O O Si O O Si O O Si O O O O O Si O O O O Si O O Si Si O O Si O Si Si O O Si Si O O O O O O Si O O O O O O O Si O O Si O Si Si O O Si O O O O O O Hf O Hf O O O Hf O O O O O O O Hf O O Hf O O O Hf O Hf Hf Hf Hf O Hf O Hf Hf O Hf O O O O O Hf O O Hf Hf O O Hf Hf O O O O O O O O O Hf Hf O O O Hf O Hf Hf Y O O O O O Tc O Tc O O O Y O", "tags": "01010000111000011101111001001111111001100001110001010110001110011110111022211112211121111122122211112122122121122121211221212111121112221121111211111111111111", "positions_angstrom": [[4.026, 0.804, 6.144], [9.214, 3.902, 10.808], [7.85, 9.579, 5.297], [6.041, 8.209, 11.347], [6.425, 9.243, 6.055], [7.815, 1.216, 8.511], [9.622, 6.257, 5.973], [5.628, 2.714, 8.791], [4.715, 8.449, 10.369], [2.861, 2.589, 10.68], [5.156, 4.658, 17.138], [0.784, 2.546, 5.452], [5.471, 4.987, 5.504], [0.204, 5.222, 5.272], [9.85, 6.064, 7.591], [5.2, 7.698, 9.004], [6.974, 2.151, 9.546], [1.936, 9.518, 9.054], [6.724, 6.075, 7.565], [6.297, 6.498, 9.026], [10.323, 4.441, 9.734], [3.5, 3.886, 10.037], [5.881, 3.623, 16.102], [9.876, 7.841, 5.626], [8.093, 5.905, 5.463], [4.621, 10.065, 10.376], [2.8, 4.302, 5.392], [1.184, 4.244, 7.465], [7.602, 8.174, 10.805], [6.476, 1.365, 10.863], [1.382, 6.599, 9.064], [2.08, 1.726, 9.568], [1.729, 3.151, 11.705], [4.756, 4.061, 9.053], [5.632, 5.212, 9.735], [3.598, 0.368, 7.677], [8.024, 10.09, 8.421], [1.774, 8.066, 9.826], [9.048, 6.012, 14.448], [4.524, 2.376, 5.987], [1.084, 0.961, 5.756], [5.212, 10.276, 5.671], [9.383, 9.387, 5.867], [9.901, 5.412, 13.237], [2.879, 8.918, 17.74], [3.924, 1.764, 11.506], [1.238, 4.073, 5.853], [2.177, 0.593, 8.466], [4.113, 4.438, 7.644], [0.786, 0.656, 12.36], [6.049, 7.687, 5.656], [3.218, 7.853, 10.619], [2.629, 0.649, 5.275], [8.034, 9.484, 9.919], [2.752, 9.666, 16.275], [6.734, 9.429, 7.657], [9.28, 9.691, 7.472], [1.032, 0.646, 7.343], [7.926, 3.389, 9.993], [10.422, 9.131, 13.413], [0.583, 8.383, 10.879], [10.432, 10.447, 5.174], [4.257, 4.004, 6.087], [1.193, 9.268, 16.024], [7.644, 6.894, 9.811], [10.288, 8.059, 12.246], [8.936, 4.966, 11.984], [0.467, 5.274, 8.485], [5.133, 0.667, 11.471], [8.669, 7.982, 11.969], [0.353, 6.589, 12.682], [6.55, 6.152, 5.97], [5.631, 10.367, 22.8], [8.097, 8.948, 21.458], [3.081, 10.49, 22.914], [9.174, 2.654, 18.612], [9.907, 4.095, 16.556], [0.204, 1.695, 20.822], [2.991, 5.258, 18.02], [10.604, 10.518, 22.957], [9.933, 1.944, 22.604], [1.637, 10.942, 19.21], [0.435, 8.796, 21.004], [5.323, 0.192, 12.965], [9.7, 5.281, 22.471], [1.834, 6.847, 19.189], [6.606, 6.694, 16.512], [7.601, 0.878, 14.996], [5.058, 2.931, 14.941], [10.677, 5.268, 20.724], [3.192, 7.148, 22.841], [8.121, 5.096, 21.287], [2.735, 1.792, 18.081], [0.696, 3.607, 22.75], [8.566, 6.973, 22.932], [6.852, 10.552, 21.231], [4.355, 10.981, 18.708], [9.764, 2.622, 11.719], [5.508, 5.792, 20.759], [4.624, 8.897, 18.766], [5.661, 1.891, 20.995], [8.046, 9.027, 18.151], [4.336, 8.83, 22.352], [2.026, 3.603, 21.225], [5.754, 2.082, 18.971], [2.849, 8.857, 20.938], [1.737, 10.553, 21.307], [10.07, 1.807, 14.756], [4.388, 1.644, 22.604], [10.22, 0.914, 18.691], [4.017, 3.096, 18.879], [9.758, 8.623, 22.509], [0.506, 7.033, 22.813], [6.405, 2.246, 17.008], [2.926, 5.395, 20.997], [4.04, 9.078, 15.4], [5.914, 2.334, 23.612], [9.931, 4.52, 18.835], [8.064, 5.112, 18.154], [8.783, 3.553, 23.313], [7.062, 6.922, 21.414], [6.211, 5.533, 18.77], [8.172, 1.463, 21.883], [10.114, 6.318, 17.753], [4.455, 5.531, 22.506], [8.606, 5.969, 16.35], [8.737, 8.172, 16.431], [5.438, 8.975, 20.635], [4.472, 6.786, 18.46], [3.612, 3.608, 22.675], [3.16, 0.737, 16.308], [7.258, 7.423, 19.303], [2.085, 6.334, 16.708], [5.684, 7.36, 22.788], [2.866, 1.739, 21.083], [1.819, 7.057, 21.243], [8.462, 2.24, 16.203], [8.867, 10.932, 17.155], [6.144, 4.886, 23.292], [7.133, 10.686, 19.219], [0.977, 3.204, 15.721], [9.969, 9.247, 18.644], [0.991, 7.769, 17.664], [6.973, 3.401, 22.373], [5.404, 0.806, 14.959], [0.299, 4.149, 13.796], [7.413, 4.092, 15.721], [6.527, 3.751, 19.622], [0.766, 1.755, 17.182], [1.502, 3.831, 19.097], [5.522, 7.782, 15.584], [4.601, 6.588, 14.851], [0.684, 2.225, 12.889], [5.921, 9.014, 17.222], [6.53, 8.46, 14.428], [1.993, 2.248, 14.117], [9.473, 9.917, 15.091], [2.598, 3.585, 16.752]]}, "run_times": ["melt and quench of 2 cells with the learned potential PET-MAD, 64 runs (158 atoms): 2,080 to 5,128 s each on 4 vCPUs (AMD EPYC, Intel Xeon).", "r²SCAN relaxation, 128 runs (158 atoms): 125 to 677 s each on 16 vCPUs (AMD EPYC, Intel Xeon).", "HSE06 single point, 3 runs (158 atoms): 720 to 1,061 s each on 16 vCPUs (AMD EPYC)."]}